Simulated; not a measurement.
{"formula": "Sc5Pt6In", "space_group": "Immm", "property": "orbital make-up of the electronic states", "method": {"name": "r²SCAN, with Löwdin's projections of the states", "program": "our DFT code", "known_error": "In our tests on 61 crystals, our DFT code and VASP agreed within 0.05 eV on a centre and 1 point on a share nine times in ten, but another choice of orbitals often changes a share by 10 to 60% of itself, and typically moves a centre by 0.1 eV, or by 0.3 for an early metal's d and 0.7 for a metal's p."}, "notes": ["Our DFT code projects the states on free atoms' orbitals, made orthogonal by Löwdin's method, and our own script averages over energy, so counts and shares are approximate.", "A shell's centre is the mean energy of the middle 80% of its filled states, over all its element's atoms, and its marks are the means around their 10% and 90% points. Its count includes its share of the bonds, so a formally empty shell has one too.", "Energies are from the Fermi level, and states are counted down to −12 eV, or −17 for Sc 3d, In 5s and In 5p. A shell may have gaps between its marks, so its centre is a mean and needn't be a level. Weight in a distant band can pull a mark far out, and the centre too.", "Densities of states are of both spins, and are converged to about 5%, except beside narrow peaks and in dips. Those at the Fermi level are averaged over about 0.1 eV, so beside a steep edge they take in its tail.", "The rest of the states lies in shells that aren't named, such as most elements' outer s, or in no orbital, as between the atoms. Most metals' empty p shells aren't projected on, so their neighbours' counts and shares take in part of that weight.", "The d shell of Sc is wide enough to take in part of the neighbours' states, so its weight in the filled states and at the Fermi level can be too high.", "These states are calculated without spin–orbit coupling, which would split In 5p and Pt 5d."], "values": {"filled_shells": {"Sc 3d": {"electrons_per_atom": 1.8, "centre_eV": -3.08, "lower_mark_eV": -5.3, "upper_mark_eV": -0.4}, "Pt 5d": {"electrons_per_atom": 9.0, "centre_eV": -3.68, "lower_mark_eV": -5.0, "upper_mark_eV": -2.1}, "In 5s": {"electrons_per_atom": 1.2, "centre_eV": -6.38, "lower_mark_eV": -8.5, "upper_mark_eV": -1.3}, "In 5p": {"electrons_per_atom": 2.4, "centre_eV": -3.68, "lower_mark_eV": -6.3, "upper_mark_eV": -0.5}}, "states_at_the_fermi_level_per_eV_per_atom": 0.47, "mean_states_per_eV_per_atom_in_ranges_from_the_fermi_level": {"−1.5 to 0 eV": 0.44, "−0.3 to 0 eV": 0.46, "0 to 0.3 eV": 0.47, "0 to 1.5 eV": 0.72}, "shares_at_the_fermi_level_percent": {"Sc 3d": 40, "Pt 5d": 25, "In 5p": 8, "In 5s": 1, "the rest": 25}, "states_at_the_fermi_level_per_eV_per_atom_of_its_element": {"Sc 3d": 0.44, "Pt 5d": 0.24, "In 5s": 0.081, "In 5p": 0.47}}, "structure": {"cell": {"a": 4.632, "b": 6.599, "c": 13.893}, "sites": [["Sc", "2a", 0, 0, 0], ["Sc", "4i", 0, 0, 0.3401], ["Sc", "4j", 0.5, 0, 0.1685], ["Pt", "4h", 0, 0.2696, 0.5], ["Pt", "8l", 0, 0.2415, 0.1731], ["In", "2d", 0.5, 0, 0.5]], "relaxed_in": "r²SCAN", "starting_structure": "a calculated one from the Alexandria database"}, "ground_state": {"method": "r²SCAN", "program": "our DFT code", "energy_above_hull_meV_per_atom": 4, "magnetic_order": "none"}, "notes_on_the_results": {"notes": ["Within 1.5 eV of the Fermi level the density of states, per eV and atom and averaged over about 0.1 eV, is highest (1.32) at +1.45 eV. Within 1.5 eV of the Fermi level it is lowest (0.30) at −1.40 eV."]}, "run_times": {"this_property": ["Our DFT code, r²SCAN single point with density of states (12 atoms, 8×8×8 k-mesh, 15×15×15 k-mesh for the density of states): 75 s on 16 vCPUs (Intel Xeon)."]}}